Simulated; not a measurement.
{"formula": "TaMoSe2S2", "space_group": "P-6m2", "property": "magnetic ground state among collinear orders", "method": {"name": "r²SCAN+rVV10", "program": "dft", "known_error": "On metals with no moment on V to Ni or in an f shell in our tests, it told rightly whether a magnet has a net moment or is an antiferromagnet in 4 of 7, gave moments to 7 of 18 that have no magnetic order, and made weak magnets' moments several times too large. Its competing phases and elements may have used one too. Put on one zero, their energies agreed within 0.13 meV per atom in nine of ten, but about one magnetic run in fifty ended in another state."}, "notes": ["The moments are spins alone, and a site's is that within a sphere whose radius is about 0.4 of its atom's shortest bond.", "The values with spin–orbit coupling rest on a further run, with no atom moved and the spins started along c. All the others leave it out."], "caution": "Some of these results are doubtful; see the notes after them.", "values": {"magnetic_order": "ferromagnetic", "kind_of_order_is_decided_in_this_method": false, "net_moment_μB_per_formula_unit": 0.57, "magnetisation_T": 0.055, "site_moments_μB": {"Ta": 0.25}, "spin_polarisation_at_fermi_level_percent": -45, "with_spin_orbit": {"sizes_of_spin_moments_μB": {"Ta": 0.0}, "net_spin_moment_μB_per_formula_unit": 0.0}, "without_it_on_the_same_k_points": {"sizes_of_spin_moments_μB": {"Ta": 0.33}, "net_spin_moment_μB_per_formula_unit": 0.74}, "list_of_orders": [{"order": "parallel spins", "energy_meV_per_magnetic_atom": 0}, {"order": "spins opposed in all of the Ta–Ta pairs at 12.67 Å", "energy_meV_per_magnetic_atom": 0.0}, {"order": "no moments", "energy_meV_per_magnetic_atom": 8.1}]}, "structure": {"cell": {"a": 3.316, "c": 12.674}, "sites": [["Ta", "1a", 0, 0, 0], ["Mo", "1d", "1/3", "2/3", 0.5], ["Se", "2g", 0, 0, 0.3697], ["S", "2h", "1/3", "2/3", 0.123]], "relaxed_in": "r²SCAN+rVV10", "starting_structure": "a calculated one, made by putting other elements into a structure from the Materials Project or the Crystallography Open Database and relaxing it with the learned potential PET-OMat"}, "ground_state": {"method": "r²SCAN+rVV10", "program": "dft", "energy_above_hull_meV_per_atom": 0}, "notes_on_the_results": {"notes": ["By their coarse meshes of k-points, the list's energies can be several meV off.", "The polarisation is averaged over about 0.1 eV, and is negative since it favours the minority spin.", "The magnetic order is undecided, since the lowest states are too close to rank with confidence. One of them has opposed spins and no net moment, and the values are for another. DFT often gives a metal weak moments that the real one lacks, so this one's may not be real.", "No state is clearly lower than this one, of those found from 12 collinear starts. The list's distances and energies, per Ta, are from rougher runs with fewer k-points, on the structure relaxed from parallel spins. With the two compared states relaxed and with the full k-points, the best other state lies within 0.1 meV per Ta of it. One rougher run, whose opposed spins are slight within the atomic spheres, ended 3.6 meV per Ta above parallel spins, and isn't counted among the other states.", "Its states at the Fermi level have no value with spin–orbit coupling, since the ground state and the further runs with it and without it don't all have the same net moment, which may or may not be the coupling's doing.", "The moments vanish in a run with spin–orbit coupling, so the magnetic order that is given may exist only without it."]}}